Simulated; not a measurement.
{"formula": "Cr3TeI6Br", "space_group": "P3m1", "property": "magnetic ground state among collinear orders", "method": {"name": "r²SCAN+U+rVV10 (U = 1 eV on Cr)", "program": "dft", "known_error": "On oxides and halides with a U in our tests, it told rightly whether a magnet has a net moment or is an antiferromagnet in 158 of 184, missed measured ordered moments by 0.3 μB on average, and gave an order to 10 of 11 that really have none. Its competing phases and elements may have used any of our builds. Put on one zero, their energies agreed within 0.13 meV per atom in nine of ten, but about one magnetic run in fifty ended in another state."}, "notes": ["The moments are spins alone, and a site's is that within a sphere whose radius is about 0.4 of its atom's shortest bond.", "A label such as I1 counts that element's sites, in the structure's order.", "The values with spin–orbit coupling rest on a further run, with no atom moved and the spins started along c. All the others leave it out.", "In our tests on five chlorides and bromides, the gap in r²SCAN with a U was up to 1.5 eV too narrow.", "With spin–orbit coupling a gap in r²SCAN+U+rVV10 is usually too narrow, so it needn't be nearer the real one than the gap without."], "caution": "Some of these results are doubtful; see the notes after them.", "values": {"magnetic_order": "ferromagnetic", "kind_of_order_is_decided_in_this_method": false, "net_moment_μB_per_formula_unit": 9.0, "magnetisation_T": 0.3, "site_moments_μB": {"Cr": 3.26, "Te": -0.36, "I1": -0.11, "I2": -0.11}, "with_spin_orbit": {"sizes_of_spin_moments_μB": {"Cr": 3.27, "Te": 0.36}, "net_spin_moment_μB_per_formula_unit": 9.07}, "without_it_on_the_same_k_points": {"sizes_of_spin_moments_μB": {"Cr": 3.26, "Te": 0.36}, "net_spin_moment_μB_per_formula_unit": 9.0}, "list_of_orders": [{"order": "parallel spins", "energy_meV_per_magnetic_atom": 0}, {"order": "spins opposed in 2/3 of the Cr–Cr pairs at 3.92 Å, none at 3.95 Å and none at 6.48 Å", "energy_meV_per_magnetic_atom": 1.2}, {"order": "spins opposed in none of the Cr–Cr pairs at 3.92 Å, none at 3.95 Å and all at 6.48 Å", "energy_meV_per_magnetic_atom": 2.8}, {"order": "spins opposed in 2/3 of the Cr–Cr pairs at 3.92 Å, none at 3.95 Å and all at 6.48 Å", "energy_meV_per_magnetic_atom": 7.4}]}, "structure": {"cell": {"a": 7.874, "c": 6.477}, "sites": [["Cr", "3d", 0.1674, 0.8326, 0], ["Te", "1a", 0, 0, 0.2276], ["I", "3d", 0.4969, 0.5031, 0.2438], ["I", "3d", 0.8362, 0.1638, 0.7582], ["Br", "1b", "1/3", "2/3", 0.7789]], "relaxed_in": "r²SCAN+U+rVV10 (U = 1 eV on Cr)", "starting_structure": "a calculated one, made by putting other elements into a structure from the Materials Project or the Crystallography Open Database and relaxing it with the learned potential PET-OMat"}, "ground_state": {"method": "r²SCAN+U+rVV10", "program": "dft", "energy_above_hull_meV_per_atom": 16}, "notes_on_the_results": {"notes": ["By their coarse meshes of k-points, the list's energies can be several meV off.", "The magnetic order is undecided, since the lowest states are too close to rank with confidence. One of them has opposed spins and no net moment, and the values are for another.", "This is the lowest state found from 13 collinear starts. The list's distances and energies, per Cr, are from rougher runs with fewer k-points, on the structure relaxed from parallel spins. With the two compared states relaxed and with the full k-points, the best other state lies 0.4 meV per Cr higher. The gap depends on the order: in r²SCAN+U+rVV10 and on the same k-points, another state, with opposed spins and no net moment, has a gap that is 0.16 eV wider. The list leaves out further states, from +54 up."]}}